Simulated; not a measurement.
{"formula": "NaI", "space_group": "Fm-3m", "property": "the elastic constants, and the bulk, shear and Young's moduli", "method": {"name": "small strains, starting from the crystal as relaxed in vdW-DF-cx", "program": "VASP 6.6.1", "run_in": "vdW-DF-cx", "as_run": ["VASP strained the relaxed crystal, in vdW-DF-cx."], "in_general": "The cell is strained slightly along each independent direction, its atoms are relaxed, and the elastic constants are read from the stresses, in the ground state's own method and magnetic order. The moduli are Hill's means for a dense polycrystal at 0 K. They say how a perfect crystal gives at first, and nothing of when it yields or breaks. Our DFT code, VASP or ABINIT gives the forces and stresses, and our own scripts fit the constants to them. Outside our DFT code they also relax the atoms, and they correct VASP's stress for its cutoff."}, "notes": ["VASP strained the relaxed crystal, in vdW-DF-cx."], "structure": {"cell": {"a": 6.464}, "sites": [["Na", "4a", 0, 0, 0], ["I", "4b", 0.5, 0.5, 0.5]], "relaxed_in": "vdW-DF-cx", "starting_structure": "a measured one from the Crystallography Open Database"}, "values": {"bulk_modulus_in_GPa": 16, "shear_modulus_in_GPa": 10, "Young's_modulus_in_GPa": 24}, "notes_on_the_results": {"notes": ["Elastic constants in GPa (atoms relaxed under strains of about 1%): C₁₁ = 36.7, C₁₂ = 6.2, C₄₄ = 6.9.", "A polycrystal, by Hill's mean: bulk modulus 16.4 GPa, shear modulus 9.6 GPa, Young's modulus 24.0 GPa, Poisson's ratio 0.26."]}, "run_times": {"this_calculation": ["The learned potential PET-OMat, finite-difference Hessian to precondition DFT's relaxation, 2 runs (2 atoms): 1 s each on 4 vCPUs (AMD EPYC).", "VASP, vdW-DF-cx relaxation in a fixed cell for the elastic constants, 2 runs (2 atoms, 7×7×7 k-mesh, 1 step): 14 to 19 s each on 16 vCPUs.", "Together these used 8.9 vCPU-minutes."]}}